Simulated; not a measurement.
{"formula": "Sr7Br2Cl12", "space_group": "P-6", "property": "refractive index and optical absorption", "method": {"name": "r²SCAN+rVV10 by independent particles, moved to HSE06's gap, without excitons, local fields, phonons or spin–orbit coupling", "program": "dft", "known_error": "In our tests on 54 crystals with direct gaps over 1.2 eV, it missed the refractive index measured below the gap by 3% on average, while Abbe numbers were about a quarter too high, and absorption near the edge was often only half the measured."}, "notes": ["The onsets rest on HSE06's gap, which is too narrow in such halides, and leave out excitons, which lower a real edge and so take back part of that error. In our tests on five, that gap lay from 1.5 eV under the measured edge of absorption to 0.3 above it.", "The remaining notes are on the crystal's structure and ground state.", "The gap of a halide in r²SCAN+rVV10 is typically 25 to 35% too narrow, by our tests."], "caution": "Some of these results are doubtful; see the notes after them.", "structure": {"cell": {"a": 11.908, "c": 4.515}, "sites": [["Sr", "1a", 0, 0, 0], ["Sr", "3j", 0.4156, 0.1193, 0], ["Sr", "3k", 0.1228, 0.712, 0.5], ["Br", "1c", "1/3", "2/3", 0], ["Br", "1f", "2/3", "1/3", 0.5], ["Cl", "3j", 0.118, 0.2782, 0], ["Cl", "3j", 0.4341, 0.3698, 0], ["Cl", "3k", 0.0519, 0.4409, 0.5], ["Cl", "3k", 0.2204, 0.1249, 0.5]], "relaxed_in": "r²SCAN+rVV10", "starting_structure": "a calculated one from the Alexandria database"}, "values": {"refractive_index_at_long_wavelengths": 1.79, "electronic_permittivity": 3.2, "refractive_index_at_589_nm": 1.82, "refractive_index_at_589_nm_by_polarisation": {"across c": 1.82, "along c": 1.81}, "birefringence_at_long_wavelengths": 0.008, "birefringence_at_589_nm": 0.008, "abbe_number": 42, "onset_of_direct_absorption_at_1_per_μm_eV": 6.09, "onset_above_band_gap_eV": 0.03, "onset_of_direct_absorption_at_10_per_μm_eV": 6.58, "direct_absorption_at_589_nm_per_μm": 0, "efficiency_of_an_ideal_solar_cell_0.5_μm_thick_by_direct_absorption_percent": 0.0}, "ground_state": {"method": "r²SCAN+rVV10", "program": "dft", "energy_above_hull_meV_per_atom": 30, "magnetic_order": "none"}, "notes_on_the_results": {"notes": ["Every transition is moved up by 0.64 eV, which makes the least direct gap 6.06 eV, as in HSE06. That is also its band gap.", "The transition across r²SCAN+rVV10's least direct gap, at Γ, is allowed: its Kane energy 2|p|²/m is 4.50 eV, as a mean over polarisations (4.1 across c and 5.3 along c). That is summed over the 3 transitions within about 0.03 eV of the lowest.", "The polarisations' onsets lie close together: their spread, from where one reaches 1 per μm to where all do, is 0.02 eV.", "Up to 13 eV, the mean ε₂, smoothed by 0.1 eV, has a peak of 6.4 at 8.4 eV.", "Spin–orbit coupling, which is left out, narrows the least direct gap by 0.13 eV, and may move the onsets by as much."]}, "run_times": {"this_property": ["HSE06 single point with band energies (21 atoms, 16 k-points, bands at 2 k-points): 41 s on 16 vCPUs (Intel Xeon).", "r²SCAN+rVV10 single point with independent-particle optics (21 atoms, 54 k-points, 219 bands, k·p interpolation between the k-points): 3.4 min on 4 vCPUs (Intel Xeon).", "r²SCAN+rVV10 single point with independent-particle optics (21 atoms, 54 k-points, 1 k-point for the optics, 91 empty bands): 1.8 min on 4 vCPUs (Intel Xeon).", "Together these used 32 vCPU-minutes."]}}